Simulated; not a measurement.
{"formula": "CrAs4", "space_group": "C2/c", "property": "Bader charges", "method": {"name": "r²SCAN, with Bader's analysis of the density", "program": "our DFT code", "known_error": "In our tests on over 100 crystals, our DFT code's and VASP's mean charges of an element differed by 0.01 e in the median, and by about 0.3 e at most, in perchlorates, where our DFT code's match a calculation with all the electrons."}, "notes": ["Sites are numbered by element in the order of the structure's list, and are given only where an element's atoms differ by 0.05 e or more.", "A Bader charge is not an oxidation state: in a salt it's usually smaller, and in an alloy it also counts how the atoms share the space.", "Our own script averages the atoms' charges, and gives any maximum of the density on a bond between two like atoms of a non-metal or metalloid to those atoms.", "Electrons between the atoms, as in an electride, count as an atom's unless the density has a maximum there.", "The remaining notes are on the crystal's structure and ground state.", "r²SCAN puts the magnetic metals Cr, Fe and Co too low in energy beside many of their compounds, so one that has been made can seem unstable, most of all where that element is among its competing phases.", "r²SCAN can give a metal moments that are too large, or that the real one lacks, and can choose the wrong order."], "caution": "The crystal's structure or ground state is in some doubt; see the notes after the results.", "structure": {"cell": {"a": 5.609, "b": 11.683, "c": 6.691, "beta": 113.17}, "sites": [["Cr", "4e", 0, 0.0773, 0.25], ["As", "8f", 0.2319, 0.2672, 0.8142], ["As", "8f", 0.24, 0.4294, 0.3377]], "relaxed_in": "r²SCAN", "starting_structure": "a calculated one from the Alexandria database"}, "values": {"mean_charges_e": {"Cr": 0.95, "As": -0.24}, "charges_of_unlike_sites_e": {"As1": -0.13, "As2": -0.34}, "mean_basin_volumes_Å3": {"Cr": 11.6, "As": 22.3}}, "ground_state": {"method": "r²SCAN", "program": "our DFT code", "energy_above_hull_meV_per_atom": 59, "magnetic_order": "antiferromagnetic"}, "notes_on_the_results": {"notes": ["The remaining notes are on the crystal's structure and ground state.", "Against the structure on which the magnetic orders were first compared, the lowest one's relaxation strains the crystal by up to 1.2%."]}, "run_times": {"this_property": ["Our DFT code, r²SCAN single point with Bader charges (20 atoms, 300 k-points, spin-polarised): 4.3 min on 16 vCPUs (Intel Xeon)."]}}